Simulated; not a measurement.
{"formula": "Ba2SrAu3", "space_group": "P-3m1", "property": "Bader charges", "method": {"name": "r²SCAN, with Bader's analysis of the density", "program": "our DFT code", "known_error": "In our tests on over 100 crystals, our DFT code's and VASP's mean charges of an element differed by 0.01 e in the median, and by about 0.3 e at most, in perchlorates, where our DFT code's match a calculation with all the electrons."}, "notes": ["A Bader charge is not an oxidation state: in a salt it's usually smaller, and in an alloy it also counts how the atoms share the space.", "Our own script averages the atoms' charges, and gives any maximum of the density on a bond between two like atoms of a non-metal or metalloid to those atoms.", "Electrons between the atoms, as in an electride, count as an atom's unless the density has a maximum there.", "The values leave out spin–orbit coupling."], "values": {"mean_charges_e": {"Ba": 1.22, "Sr": 1.37, "Au": -1.27}, "mean_basin_volumes_Å3": {"Ba": 26.9, "Sr": 20.5, "Au": 36.1}}, "structure": {"cell": {"a": 5.562, "c": 13.624}, "sites": [["Ba", "1a", 0, 0, 0], ["Ba", "1b", 0, 0, 0.5], ["Ba", "2d", "1/3", "2/3", 0.1698], ["Sr", "2d", "1/3", "2/3", 0.6636], ["Au", "2c", 0, 0, 0.255], ["Au", "2d", "1/3", "2/3", 0.4165], ["Au", "2d", "1/3", "2/3", 0.9106]], "relaxed_in": "r²SCAN", "starting_structure": "a calculated one from the Alexandria database"}, "ground_state": {"method": "r²SCAN", "program": "our DFT code", "energy_above_hull_meV_per_atom": 45, "magnetic_order": "none"}, "run_times": {"this_property": ["Our DFT code, r²SCAN single point with Bader charges (12 atoms, 243 k-points): 27 s on 4 vCPUs (AMD EPYC)."]}}